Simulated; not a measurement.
{"formula": "AgCr2Te4", "space_group": "Fd-3m", "property": "surface energy and work function", "of": {"face": "(1 0 0)", "terminations": ["Ag, with 2 Te at 1.29 Å beneath it as cut", "2 Te, with 2 Cr at 0.14 Å beneath it as cut"]}, "method": {"name": "r²SCAN+rVV10 on a slab", "program": "dft", "known_error": "In our r²SCAN tests on four faces of Fe and Ni, work functions were 0.25 to 1.0 eV too low, and Fe's mean surface energy matched measurement; other magnets' are untested."}, "notes": ["The slab was started in the crystal's magnetic order, and no other was tried at the face.", "The surface stress is rough: in our test on one face of a metal, it went from 0.8 to 1.9 N/m with the mesh and the thickness.", "The moments are sizes, for each element's outermost atoms, however deep those lie. Each is within a sphere whose radius is about 0.4 of its atom's shortest bond, so a change in that bond at the face changes the value by that alone.", "The cut breaks 6.1 Cr–Te (2.73 Å) and 3.1 Ag–Te (2.71 Å) bonds per nm², for the two new faces together.", "The slab's two sides differ, so its energy and stress are their means, and any pair of numbers is in the order of the terminations.", "The slab is bare and stoichiometric. A learned potential (PET-OMat) chose its cut and starting positions, from which r²SCAN+rVV10 relaxed it, with its middle held. A reconstruction may have been missed, and no other thickness was tried.", "The values leave out spin–orbit coupling.", "The remaining notes are on the crystal's structure and ground state.", "r²SCAN+rVV10 can give a metal moments that are too large, or that the real one lacks, and can choose the wrong order."], "values": {"mean_surface_energy_J_per_m2": 0.71, "work_function_eV": [4.84, 5.36], "mean_tensile_surface_stress_averaged_over_directions_N_per_m": 0.5, "outer_atoms_move_out_from_slab_middle_A": [{"Ag": -0.35}, {"Te": 0.07}], "moment_within_spheres_of_topmost_atoms_μB": [{"Cr": 3.09}, {"Cr": 3.09}], "their_moment_within_spheres_in_the_crystal_μB": [{"Cr": 3.11}, {"Cr": 3.11}]}, "structure": {"origin_choice": 2, "cell": {"a": 11.422}, "sites": [["Ag", "8a", 0.125, 0.125, 0.125], ["Cr", "16d", 0.5, 0.5, 0.5], ["Te", "32e", 0.2618, 0.2618, 0.2618]], "relaxed_in": "r²SCAN+rVV10", "starting_structure": "a measured one from the Crystallography Open Database", "slab": {"atoms": 28, "thickness_A": 11.4, "surface_cell": {"a": 8.08, "b": 8.08, "gamma": 90.0}}}, "ground_state": {"method": "r²SCAN+rVV10", "program": "dft", "energy_above_hull_meV_per_atom": 0, "magnetic_order": "ferromagnetic"}, "notes_on_the_results": {"notes": ["Another cut of this face gives 0.71 J/m², as the mean of its two sides.", "The remaining notes are on the crystal's structure and ground state.", "Spin–orbit coupling takes the ground state's density of states at the Fermi level from 0.37 to 0.29 per eV per atom."]}, "run_times": {"this_property": ["The learned potential PET-OMat, first guess at the structure, which DFT may not use (14 atoms): 11 s on 4 vCPUs (AMD EPYC).", "The learned potential PET-OMat, screening and relaxations of candidate slabs, 4 runs (at most 96 atoms): from 80 s (1 face) to 4.9 min (8 faces) on 16 vCPUs, summing to 9.3 min.", "r²SCAN+rVV10 relaxation in a fixed cell, 6 runs (spin-polarised, cell with vacuum): from 67 s (28 atoms, 25 k-points, 4 steps) to 11 min (42 atoms, 20 k-points, 14 steps) on 16 vCPUs (AMD EPYC), summing to 30 min.", "r²SCAN+rVV10 relaxation in a fixed cell (84 atoms, 12 k-points, spin-polarised, cell with vacuum, 13 steps): 13 min on 32 vCPUs (AMD EPYC).", "r²SCAN+rVV10 single point, 13 runs (spin-polarised): from 59 s (14 atoms, 490 k-points) to 13 min (84 atoms, 20 k-points, cell with vacuum) on 16 vCPUs (AMD EPYC), summing to 40 min.", "Together these used 28 vCPU-hours.", "These runs were for 7 cuts of its faces together."]}}